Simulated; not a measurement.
{"formula": "KAuSe", "space_group": "Cmcm", "property": "dielectric response", "method": {"name": "r²SCAN perturbation theory for the field, and r²SCAN+rVV10 finite displacements for the vibrations, at 0 K", "program": "dft", "known_error": "In our tests against measurements, in r²SCAN, electronic permittivities under 5, in transition metals' compounds, were typically 10% off (4 crystals), and static ones under 20 were 4% off (85, mostly measured at room temperature)."}, "notes": ["The indices and the reflectance, at normal incidence, hold well below the gap and above the vibrations, and the polarisability is by Clausius and Mossotti's relation. A single permittivity is a mean over directions, and the single index and the reflectance follow from the mean electronic permittivity. The principal indices are listed lowest first, and the birefringence is their spread.", "Tensors have x along a and y in the plane of a and b, and a Born tensor is that of the atom at its site's listed position, with a row for each direction of the field.", "The listed frequencies are harmonic, at Γ and transverse, with each degenerate set given once. Stability away from Γ wasn't calculated.", "The values leave out spin–orbit coupling.", "The remaining notes are on the crystal's structure and ground state.", "The gap in r²SCAN+rVV10 is typically 20 to 30% too narrow, by our tests.", "With spin–orbit coupling a gap in r²SCAN+rVV10 is usually too narrow, so it needn't be nearer the real one than the gap without."], "values": {"static_permittivity": 7.94, "electronic_permittivity": 4.86, "ionic_permittivity": 3.09, "refractive_index": 2.2, "principal_refractive_indices": [1.933, 2.191, 2.456], "birefringence": 0.524, "reflectance_below_the_gap": 0.141, "electronic_polarisability_Å3_per_formula_unit": 11.5, "static_permittivity_tensor": [[5.49, 0, 0], [0, 7.64, 0], [0, 0, 10.7]], "electronic_permittivity_tensor": [[3.74, 0, 0], [0, 4.8, 0], [0, 0, 6.03]], "born_charges_e": [{"site": "K", "mean": 1.25, "tensor": [[1.26, 0, 0], [0, 1.31, 0], [0, 0, 1.19]]}, {"site": "Au", "mean": 0.18, "tensor": [[-0.55, 0, 0], [0, 0.45, -0.62], [0, -1.17, 0.66]]}, {"site": "Se", "mean": -1.44, "tensor": [[-0.7, 0, 0], [0, -1.76, 0], [0, 0, -1.85]]}], "infrared_active_frequencies_cm-1": [60, 63, 73, 80, 115, 148, 219, 235], "permittivity_that_each_adds": [0.51, 0.16, 0.22, 0.84, 0.66, 0.37, 0.2, 0.13], "other_optical_frequencies_cm-1": [24, 45, 104, 116, 146, 190, 205], "highest_polar_longitudinal_frequency_cm-1": 246}, "structure": {"cell": {"a": 6.413, "b": 8.099, "c": 6.593}, "sites": [["K", "4c", 0, 0.3641, 0.25], ["Au", "4a", 0, 0, 0], ["Se", "4c", 0, 0.7785, 0.25]], "relaxed_in": "r²SCAN+rVV10", "starting_structure": "a measured one from the Crystallography Open Database"}, "ground_state": {"method": "r²SCAN+rVV10", "program": "dft", "energy_above_hull_meV_per_atom": 0, "magnetic_order": "none"}, "notes_on_the_results": {"notes": ["Of the 3.09 that the ions add to the mean permittivity, 0.84 comes from the vibration at 80 cm⁻¹ (kinetic energy 72% K and 28% Au), 0.66 from that at 115 cm⁻¹ (87% K and 11% Au) and 0.51 from that at 60 cm⁻¹ (67% Au, 18% Se and 15% K). The polar vibrations' mean frequency, weighted by what each adds and taken over inverse squares, is 85 cm⁻¹.", "The lowest optical vibration's kinetic energy is 71% Se and 29% K, and the highest one's 58% Se and 42% Au.", "The structure's symmetry forbids piezoelectricity."]}, "run_times": {"this_property": ["r²SCAN+rVV10 finite-difference Γ-point phonons with their ground state (6 atoms, 108 k-points): 27 s on 16 vCPUs (AMD EPYC).", "r²SCAN DFPT permittivity and Born charges with their ground state (6 atoms, 108 k-points, further k-points of its own for the field's response): 12 s on 16 vCPUs (AMD EPYC).", "Together these used 10 vCPU-minutes."]}}